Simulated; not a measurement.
{"formula": "Ca5Zn4", "space_group": "P2_1/c", "property": "orbital make-up of the electronic states", "method": {"name": "r²SCAN, with Löwdin's projections of the states", "program": "our DFT code", "known_error": "In our tests on 61 crystals, our DFT code and VASP agreed within 0.05 eV on a centre and 1 point on a share nine times in ten, but another choice of orbitals often changes a share by 10 to 60% of itself, and typically moves a centre by 0.1 eV, or by 0.3 for an early metal's d and 0.7 for a metal's p."}, "notes": ["Our DFT code projects the states on free atoms' orbitals, made orthogonal by Löwdin's method, and our own script averages over energy, so counts and shares are approximate.", "A shell's centre is the mean energy of the middle 80% of its filled states, over all its element's atoms, and its marks are the means around their 10% and 90% points. Its count includes its share of the bonds, so a formally empty shell has one too.", "In our tests against measurement (in arXiv:1505.05245 and arXiv:2007.11150), r²SCAN put the d states of Zn and Cd 1.6 to 3.2 eV too high.", "Energies are from the Fermi level, and states are counted down to −17 eV. A shell may have gaps between its marks, so its centre is a mean and needn't be a level. Weight in a distant band can pull a mark far out, and the centre too.", "Densities of states are of both spins, and are converged to about 5%, except beside narrow peaks and in dips. Those at the Fermi level are averaged over about 0.1 eV, so beside a steep edge they take in its tail.", "The empty d shell of Ca is projected on for the shares, and not for the counts.", "The d shell of Ca is wide enough to take in part of the neighbours' states, so its weight at the Fermi level can be too high."], "caution": "Some of these results are doubtful; see the notes after them.", "structure": {"cell": {"a": 8.215, "b": 8.044, "c": 7.938, "beta": 106.28}, "sites": [["Ca", "2a", 0, 0, 0], ["Ca", "4e", 0.2654, 0.1797, 0.7482], ["Ca", "4e", 0.3051, 0.6755, 0.9154], ["Zn", "4e", 0.0057, 0.6131, 0.1125], ["Zn", "4e", 0.4163, 0.0239, 0.1102]], "relaxed_in": "r²SCAN", "starting_structure": "a calculated one from the Open Quantum Materials Database"}, "values": {"filled_shells": {"Zn 3d": {"electrons_per_atom": 10.0, "centre_eV": -7.32, "lower_mark_eV": -7.6, "upper_mark_eV": -7.1}}, "states_at_the_fermi_level_per_eV_per_atom": 0.85, "mean_states_per_eV_per_atom_in_ranges_from_the_fermi_level": {"−1.5 to 0 eV": 0.55, "−0.3 to 0 eV": 0.8, "0 to 0.3 eV": 0.79, "0 to 1.5 eV": 0.76}, "shares_at_the_fermi_level_percent": {"Ca 3d": 51, "the rest": 48}, "states_at_the_fermi_level_per_eV_per_atom_of_its_element": {"Ca 3d": 0.79, "Zn 3d": 0.005}}, "ground_state": {"method": "r²SCAN", "program": "our DFT code", "energy_above_hull_meV_per_atom": 26, "magnetic_order": "none"}, "notes_on_the_results": {"notes": ["Within 1.5 eV of the Fermi level the density of states, per eV and atom and averaged over about 0.1 eV, is highest (1.03) at +0.85 eV. It stays above half of that from −0.53 to +1.23 eV. Within 1.5 eV of the Fermi level it is lowest (0.38) at +1.35 eV.", "The rest of the states lies in shells that aren't named, such as most elements' outer s, or in no orbital, as between the atoms. At the Fermi level it is so large that the named shells are a poor description. Most metals' empty p shells aren't projected on, so their neighbours' counts and shares take in part of that weight."]}, "run_times": {"this_property": ["Our DFT code, r²SCAN single point with density of states, 2 runs (18 atoms, 5×5×5 k-mesh, 648-point k-mesh for the density of states): 2.1 to 2.7 min each on 16 vCPUs (Intel Xeon).", "Of these, the runs added for the analysis of the shells (methods run: r²SCAN) used 43 vCPU-minutes.", "Of these, the runs added for the analysis of the Fermi level (methods run: r²SCAN) used 34 vCPU-minutes.", "A calculation may also rest on runs that weren't added for it."]}}